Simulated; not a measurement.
{"formula": "Tb6Co2Ga", "space_group": "Immm", "property": "Bader charges", "method": {"name": "r²SCAN, with Bader's analysis of the density", "program": "our DFT code", "known_error": "In our tests on ten compounds of lanthanides with 4f in the core, our DFT code's charge on the lanthanide was 0.03 to 0.08 e higher than VASP's, and no other element's differed by more."}, "notes": ["Sites are numbered by element in the order of the structure's list, and are given only where an element's atoms differ by 0.05 e or more.", "A Bader charge is not an oxidation state: in a salt it's usually smaller, and in an alloy it also counts how the atoms share the space.", "Our own script averages the atoms' charges, and gives any maximum of the density on a bond between two like atoms of a non-metal or metalloid to those atoms.", "Electrons between the atoms, as in an electride, count as an atom's unless the density has a maximum there.", "The remaining notes are on the crystal's structure and ground state.", "Tb is calculated as trivalent, with its 4f electrons held in the core, so their moment and levels are left out. Its PAW file is pslibrary's, regenerated with an added f projector that was set by agreement with VASP.", "r²SCAN puts the magnetic metals Cr, Fe and Co too low in energy beside many of their compounds, so one that has been made can seem unstable, most of all where that element is among its competing phases.", "r²SCAN can give a metal moments that are too large, or that the real one lacks, and can choose the wrong order."], "values": {"mean_charges_e": {"Tb": 0.92, "Co": -1.76, "Ga": -2.0}, "charges_of_unlike_sites_e": {"Tb1": 0.76, "Tb2": 0.98, "Tb3": 1.01, "Ga1": -2.12, "Ga2": -1.88}, "mean_basin_volumes_Å3": {"Tb": 22.8, "Co": 23.8, "Ga": 34.6}}, "structure": {"cell": {"a": 9.237, "b": 9.651, "c": 9.828}, "sites": [["Tb", "8l", 0, 0.3047, 0.2389], ["Tb", "8m", 0.1874, 0, 0.1724], ["Tb", "8n", 0.28, 0.3211, 0], ["Co", "4g", 0, 0.1639, 0], ["Co", "4i", 0, 0, 0.3881], ["Ga", "2b", 0, 0.5, 0.5], ["Ga", "2d", 0.5, 0, 0.5]], "relaxed_in": "r²SCAN", "starting_structure": "a calculated one from the Materials Project"}, "ground_state": {"method": "r²SCAN", "program": "our DFT code", "energy_above_hull_meV_per_atom": 12, "magnetic_order_without_4f_moments": "antiferromagnetic"}, "run_times": {"this_property": ["Our DFT code, r²SCAN single point with Bader charges (36 atoms, 108 k-points, spin-polarised): 5.1 min on 16 vCPUs (AMD EPYC)."]}}